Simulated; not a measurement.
{"formula": "C12H18N4O6", "space_group": "P2_1/c", "property": "band gap", "method": {"name": "HSE06, without phonons or spin–orbit coupling, but for the values that name the coupling", "program": "dft", "known_error": ""}, "notes": ["Coordinates of k are in the reciprocal axes of the conventional cell."], "values": {"band_gap_eV": 3.38, "gap_type": "direct", "valence_top_at": "zone-boundary point k = (0.5, 0, 0)", "conduction_bottom_at": "zone-boundary point k = (0.5, 0, 0)", "least_direct_gap_eV": 3.38, "band_gap_with_spin_orbit_eV": 3.38}, "structure": {"cell": {"a": 10.301, "b": 8.44, "c": 8.333, "beta": 96.84}, "sites": [["C", "4e", -0.002, 0.2169, 0.3907], ["C", "4e", 0.0828, 0.6366, 0.6229], ["C", "4e", 0.206, 0.6373, 0.7278], ["C", "4e", 0.3011, 0.9953, 0.2121], ["C", "4e", 0.311, 0.1237, 0.736], ["C", "4e", 0.3857, 0.2595, 0.8202], ["H", "4e", 0.031, 0.1878, 0.2743], ["H", "4e", 0.0621, 0.6171, 0.0786], ["H", "4e", 0.082, 0.2313, 0.4811], ["H", "4e", 0.2307, 0.0864, 0.8017], ["H", "4e", 0.2728, 0.1549, 0.6125], ["H", "4e", 0.3607, 0.6615, 0.4799], ["H", "4e", 0.3769, 0.0231, 0.7307], ["H", "4e", 0.416, 0.2334, 0.9468], ["H", "4e", 0.4698, 0.2054, 0.2607], ["O", "4e", 0.2985, 0.1035, 0.3244], ["O", "4e", 0.353, 0.741, 0.9128], ["O", "4e", 0.3743, 0.5049, 0.6069], ["N", "4e", 0.0578, 0.5021, 0.5495], ["N", "4e", 0.2333, 0.7555, 0.8236]], "relaxed_in": "r²SCAN+rVV10", "starting_structure": "a measured one from the Crystallography Open Database"}, "ground_state": {"method": "r²SCAN+rVV10", "program": "dft", "energy_above_hull_meV_per_atom": 326, "band_gap_eV": 2.42, "magnetic_order": "none"}, "notes_on_the_results": {"notes": ["The valence bands are as high at Γ, to within 0.01 eV.", "Spin–orbit coupling doesn't change the gap in r²SCAN on this structure, and so is taken not to change HSE06's.", "The remaining notes are on the crystal's structure and ground state.", "Its volume ends 9% smaller than in the measured structure from which it began. The calculation leaves out thermal and zero-point expansion."]}, "run_times": {"this_property": ["HSE06 single point with band energies (80 atoms, 18 k-points, bands at 6 k-points): 49 s on 32 vCPUs (Intel Xeon).", "r²SCAN single point, 2 runs (80 atoms): 6 s (18 k-points) and 16 s (60 k-points) on 16 vCPUs (AMD EPYC).", "r²SCAN single point with band energies, 2 runs (80 atoms, 18 k-points): 19 s (bands at 21 k-points) and 34 s (bands at 62 k-points) on 16 vCPUs.", "r²SCAN+SOC single point with band energies (80 atoms, 18 k-points, with a search for the band edges over many further k-points): 28 s on 16 vCPUs (AMD EPYC).", "Together these used 54 vCPU-minutes.", "Of these, the runs added for a study of the band edges with spin–orbit coupling (methods run: r²SCAN, r²SCAN+SOC) used 27 vCPU-minutes.", "A calculation may also rest on runs that weren't added for it."]}}